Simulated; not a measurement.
{"material": "amorphous SiO₂/largely crystalline HfO₂ with an oxide layer of 50% Na and 50% Zr", "family": "dipole layers between amorphous silica and largely crystalline hafnia", "design": {"dopant": "Zr", "codopant": "Na", "share": 50}, "added_cations_1e14_per_cm2": {"Na": 3.63, "Zr": 3.63}, "method": "Learned potentials made this structure. NEP89 quenched the two films, and PET-MAD relaxed them, and then, with every mass set to 25 u, melted the middle of the stack at 5000 K, held it at 3200 K for 4.5 ps, cooled it to 1400 K in 9 ps and then to 100 K, and relaxed it. r²SCAN at 500 eV (PAW, Γ point, dipole correction) then relaxed it for up to 12 steps, towards 0.12 eV/Å. Atoms tagged 0 stayed where the potentials put them, and those tagged 2 moved as one body. The undoped stacks' and crystalline oxides' values were calculated beforehand in the DFT code, with the same PAW files. A threshold shift is the vacuum step of a blank, which is the same stack with a layer of HfO₂, less this stack's.", "check_against_measurements": "This method missed its check: for six elements, differences between mean shifts were 0.32 V off, where 0.25 was allowed and predicting no change gives 0.44. That supports a large change's direction, and not its size. The other quantities are unchecked. No measured shift was compared for Na. No measured shift was compared for Zr.", "limits": "There is no silicon channel, gate metal or fixed charge, and the layer was put at the interface by hand. The potentials have no explicit long-range electrostatics. PET-MAD's energies favour large dipoles more than r²SCAN's do, so it probably exaggerates differences between layers. The slab's free faces can set its gap. The melt's height is fixed by an assumed volume for each oxide, which the added thickness mostly repeats.", "note": "This is one small glass. Its step scatters from glass to glass by 0.6 to 1.2 V, depending on the layer, so only the mean of many is a prediction. A state's shares are as the DFT code divides it among the atoms, and another division would give other shares.", "zero_of_the_shifts": "The blank only adds HfO₂ to HfO₂, which should shift nothing, yet its vacuum step lies 0.26 ± 0.05 V from that of the stack with no layer, for an unknown cause. So the zero of these shifts is unsure by about that much, and those from the blank were mostly more negative than the measured ones.", "threshold_shift_of_all_cells_V": {"mean": -0.966, "standard_error": 0.083, "cells": 127, "mean_from_the_stack_with_no_layer": -0.701}, "r2SCAN": {"vacuum_step_hafnia_less_silica_eV": -1.919, "slab_gap_eV": 2.827, "highest_filled_state_shares": {"O": 0.93, "Si": 0.07, "Hf": 0.0, "Na": 0.0, "Zr": 0.0}, "lowest_empty_state_shares": {"O": 0.39, "Si": 0.0, "Hf": 0.6, "Na": 0.0, "Zr": 0.01}, "threshold_shift_V": 0.748, "largest_force_left_eV_per_angstrom": 0.091, "dopants": {"Na": {"effective_coordination_number": 3.75, "oxygen_bond_angstrom": 2.355, "share_of_its_oxygens_on_Si": 0.67, "share_of_its_oxygens_on_Hf": 0.27}, "Zr": {"effective_coordination_number": 4.46, "oxygen_bond_angstrom": 2.021, "share_of_its_oxygens_on_Si": 0.38, "share_of_its_oxygens_on_Hf": 0.5}}, "Si_O_Si_bridges": 43, "oxygens_on_one_Si": 10, "O_O_bonds": 0}, "structure_from_the_learned_potentials": {"cell_angstrom": [10.5, 10.5, 29.0], "elements": "O O O O O Si Si O O O O O O O Si O O Si O O O Si Si Si Si O O Si O O O Si O Si O O O O O O O Si O O O Si O Si O O Si Si O O Si O Si O O Si Si O O O Si O Si O O Si O Si Hf Hf Hf Hf Hf O O O O Hf O O Hf O Hf Hf Hf O O O O Hf O Hf O O O O O O O O O O O O O O O Hf Hf O Hf O Hf O O O Hf O Hf O O O O Hf O Hf O Hf Hf Hf O O O O O O O O O Hf Na O Na Zr Zr Na Zr O O O Na O O O O O Zr O", "tags": "111011110011111000011110100010110000011011011000010000010010110001100001212121212122212122111222111222212211211212212212111122111111212212212211111111111111111111", "positions_angstrom": [[4.685, 6.999, 12.122], [2.476, 7.559, 10.572], [2.39, 4.683, 10.175], [6.349, 4.383, 5.958], [6.946, 9.114, 9.36], [3.079, 7.288, 12.035], [2.048, 4.548, 11.746], [5.633, 8.501, 14.108], [3.03, 7.819, 6.311], [0.044, 4.913, 8.689], [0.008, 0.225, 10.204], [4.739, 6.117, 15.627], [9.992, 9.67, 12.818], [7.266, 8.203, 12.006], [3.551, 10.029, 11.999], [4.617, 9.996, 6.479], [5.6, 1.878, 5.965], [1.66, 4.864, 8.745], [2.139, 3.711, 7.713], [2.301, 5.955, 12.581], [8.165, 0.008, 11.223], [6.176, 5.533, 16.023], [2.478, 8.891, 9.592], [7.954, 4.515, 6.223], [5.705, 8.249, 12.529], [3.749, 8.804, 8.66], [10.024, 2.492, 7.644], [2.183, 3.877, 6.092], [4.819, 2.426, 10.513], [4.959, 3.397, 8.038], [3.61, 1.011, 12.606], [9.681, 3.242, 11.659], [3.728, 3.622, 5.662], [8.817, 10.15, 6.359], [9.662, 0.844, 5.627], [1.021, 2.878, 5.497], [1.15, 9.013, 8.658], [8.487, 3.792, 12.554], [6.486, 6.587, 9.587], [2.187, 6.271, 8.15], [0.501, 4.155, 11.867], [4.313, 2.414, 12.102], [5.723, 0.973, 8.438], [9.342, 8.48, 10.099], [2.632, 10.074, 10.694], [6.803, 7.678, 8.51], [1.872, 5.429, 5.684], [10.202, 9.527, 9.141], [5.679, 7.827, 7.341], [5.564, 2.803, 12.993], [5.149, 3.364, 6.41], [10.038, 2.383, 6.017], [9.385, 9.998, 7.86], [8.171, 4.303, 7.838], [5.798, 0.552, 6.855], [3.06, 1.394, 8.655], [9.48, 3.697, 8.586], [8.848, 3.365, 5.477], [10.034, 1.753, 12.183], [4.233, 8.568, 7.146], [7.872, 8.965, 10.664], [9.155, 3.158, 10.093], [7.244, 10.468, 6.476], [8.555, 5.945, 5.706], [9.135, 7.288, 6.426], [3.104, 3.503, 12.353], [4.443, 1.991, 8.9], [8.223, 7.359, 7.784], [0.26, 7.228, 6.603], [1.817, 6.752, 6.639], [8.934, 8.699, 5.624], [9.77, 0.243, 11.648], [0.936, 1.443, 23.087], [10.343, 4.999, 19.351], [3.53, 3.193, 22.002], [2.627, 10.306, 17.895], [8.778, 6.693, 21.979], [3.703, 1.681, 17.85], [2.414, 4.942, 21.707], [9.09, 6.742, 19.91], [7.659, 4.944, 21.694], [4.999, 4.868, 19.277], [4.901, 3.197, 23.476], [7.343, 10.187, 23.512], [6.195, 1.442, 23.098], [1.565, 8.558, 17.957], [3.531, 6.695, 21.999], [7.756, 3.195, 18.088], [8.776, 10.193, 21.978], [2.087, 3.191, 23.523], [10.085, 0.303, 15.159], [3.727, 6.641, 19.81], [4.181, 8.055, 17.658], [6.196, 4.943, 23.096], [10.145, 3.193, 23.454], [0.94, 4.94, 23.089], [3.765, 3.225, 19.885], [1.027, 3.193, 19.383], [9.288, 8.458, 17.894], [4.94, 1.449, 21.517], [4.941, 8.443, 21.515], [7.344, 6.693, 23.51], [2.086, 6.693, 23.516], [9.093, 10.264, 19.811], [7.66, 8.442, 21.691], [10.188, 1.446, 21.497], [6.698, 4.731, 14.75], [6.184, 4.495, 17.342], [10.188, 8.447, 21.499], [6.806, 8.836, 18.726], [2.897, 8.726, 12.917], [6.197, 8.44, 23.094], [2.364, 6.647, 17.923], [7.344, 3.194, 23.512], [0.939, 8.444, 23.087], [3.574, 4.868, 17.82], [3.529, 10.196, 21.998], [4.9, 10.196, 23.47], [8.495, 2.932, 15.834], [2.085, 10.194, 23.52], [5.018, 1.634, 19.369], [1.055, 6.698, 19.566], [7.999, 10.213, 17.938], [1.218, 10.302, 19.692], [10.146, 6.694, 23.453], [4.9, 6.695, 23.475], [1.162, 1.244, 17.607], [5.067, 8.211, 19.431], [3.124, 9.873, 16.019], [7.907, 6.962, 18.225], [6.262, 6.48, 19.351], [2.277, 3.271, 17.783], [8.777, 3.194, 21.979], [10.494, 1.402, 19.446], [2.412, 1.445, 21.704], [10.188, 4.941, 21.501], [1.473, 3.138, 15.916], [2.415, 8.447, 21.706], [4.938, 4.948, 21.516], [4.109, 10.158, 19.585], [10.144, 10.199, 23.452], [7.659, 1.442, 21.701], [7.136, 6.774, 16.418], [0.118, 8.524, 19.433], [7.21, 1.564, 9.971], [7.555, 1.043, 13.836], [5.234, 4.938, 9.756], [4.114, 8.101, 15.62], [7.335, 3.071, 13.99], [2.796, 5.003, 14.941], [8.409, 9.964, 14.307], [5.064, 9.533, 11.715], [6.293, 3.304, 19.535], [6.638, 1.228, 18.194], [1.265, 9.311, 14.63], [1.065, 5.079, 17.686], [2.401, 7.124, 15.84], [7.664, 9.744, 16.078], [8.761, 5.02, 18.039], [9.193, 1.53, 17.816], [10.308, 1.993, 16.065], [9.002, 3.15, 19.807]]}, "structure_after_r2SCAN": {"cell_angstrom": [10.5, 10.5, 29.0], "elements": "O O O O O Si Si O O O O O O O Si O O Si O O O Si Si Si Si O O Si O O O Si O Si O O O O O O O Si O O O Si O Si O O Si Si O O Si O Si O O Si Si O O O Si O Si O O Si O Si Hf Hf Hf Hf Hf O O O O Hf O O Hf O Hf Hf Hf O O O O Hf O Hf O O O O O O O O O O O O O O O Hf Hf O Hf O Hf O O O Hf O Hf O O O O Hf O Hf O Hf Hf Hf O O O O O O O O O Hf Na O Na Zr Zr Na Zr O O O Na O O O O O Zr O", "tags": "111011110011111000011110100010110000011011011000010000010010110001100001212121212122212122111222111222212211211212212212111122111111212212212211111111111111111111", "positions_angstrom": [[4.689, 7.07, 12.127], [2.471, 7.621, 10.58], [2.406, 4.717, 10.17], [6.349, 4.383, 5.958], [6.948, 9.129, 9.321], [3.086, 7.346, 12.032], [2.028, 4.602, 11.736], [5.632, 8.722, 14.02], [3.03, 7.819, 6.311], [0.044, 4.913, 8.689], [0.017, 0.242, 10.187], [4.691, 6.438, 15.514], [9.939, 9.771, 12.813], [7.255, 8.286, 11.962], [3.536, 10.086, 11.969], [4.617, 9.996, 6.479], [5.6, 1.878, 5.965], [1.66, 4.864, 8.745], [2.139, 3.711, 7.713], [2.315, 6.005, 12.564], [8.158, 0.076, 11.158], [6.13, 5.813, 15.837], [2.479, 8.943, 9.582], [7.954, 4.515, 6.223], [5.699, 8.346, 12.464], [3.749, 8.804, 8.66], [10.024, 2.492, 7.644], [2.183, 3.877, 6.092], [4.701, 2.401, 10.476], [4.959, 3.397, 8.038], [3.603, 1.042, 12.623], [9.669, 3.31, 11.634], [3.728, 3.622, 5.662], [8.817, 10.15, 6.359], [9.662, 0.844, 5.627], [1.021, 2.878, 5.497], [1.15, 9.013, 8.658], [8.479, 3.878, 12.519], [6.47, 6.606, 9.597], [2.187, 6.271, 8.15], [0.473, 4.246, 11.842], [4.24, 2.453, 12.066], [5.723, 0.973, 8.438], [9.343, 8.499, 10.109], [2.606, 10.138, 10.675], [6.803, 7.678, 8.51], [1.872, 5.429, 5.684], [10.202, 9.527, 9.141], [5.679, 7.827, 7.341], [5.513, 2.906, 12.89], [5.149, 3.364, 6.41], [10.038, 2.383, 6.017], [9.385, 9.998, 7.86], [8.171, 4.303, 7.838], [5.798, 0.552, 6.855], [3.054, 1.353, 8.514], [9.48, 3.697, 8.586], [8.848, 3.365, 5.477], [10.046, 1.824, 12.145], [4.233, 8.568, 7.146], [7.874, 9.022, 10.622], [9.14, 3.172, 10.085], [7.244, 10.468, 6.476], [8.555, 5.945, 5.706], [9.135, 7.288, 6.426], [3.022, 3.514, 12.354], [4.409, 1.97, 8.849], [8.223, 7.359, 7.784], [0.26, 7.228, 6.603], [1.817, 6.752, 6.639], [8.934, 8.699, 5.624], [9.756, 0.315, 11.61], [0.885, 1.74, 22.912], [10.278, 5.288, 19.174], [3.48, 3.49, 21.827], [2.577, 10.577, 17.721], [8.728, 6.99, 21.804], [3.639, 1.962, 17.68], [2.364, 5.239, 21.531], [9.024, 7.042, 19.729], [7.608, 5.241, 21.519], [4.931, 5.159, 19.086], [4.851, 3.494, 23.3], [7.293, 10.484, 23.337], [6.145, 1.738, 22.923], [1.482, 8.849, 17.78], [3.481, 6.992, 21.824], [7.688, 3.48, 17.926], [8.726, 10.49, 21.803], [2.037, 3.488, 23.348], [9.97, 0.479, 15.126], [3.665, 6.935, 19.626], [4.1, 8.403, 17.49], [6.145, 5.24, 22.92], [10.095, 3.49, 23.279], [0.89, 5.237, 22.914], [3.696, 3.522, 19.708], [0.957, 3.476, 19.21], [9.222, 8.757, 17.71], [4.89, 1.746, 21.342], [4.89, 8.74, 21.34], [7.294, 6.99, 23.335], [2.036, 6.99, 23.341], [9.036, 10.548, 19.644], [7.61, 8.739, 21.516], [10.137, 1.743, 21.322], [6.588, 4.988, 14.55], [6.123, 4.769, 17.153], [10.138, 8.744, 21.324], [6.754, 9.132, 18.583], [2.913, 8.787, 12.921], [6.147, 8.737, 22.919], [2.297, 6.937, 17.763], [7.293, 3.491, 23.337], [0.889, 8.741, 22.911], [3.504, 5.146, 17.63], [3.478, 10.493, 21.823], [4.849, 10.493, 23.295], [8.39, 3.166, 15.721], [2.035, 10.49, 23.344], [4.948, 1.928, 19.196], [0.989, 6.99, 19.399], [7.932, 10.512, 17.778], [1.165, 10.584, 19.534], [10.096, 6.991, 23.278], [4.849, 6.992, 23.3], [1.095, 1.514, 17.444], [5.005, 8.508, 19.249], [3.028, 10.16, 15.839], [7.842, 7.26, 18.044], [6.183, 6.772, 19.136], [2.207, 3.545, 17.618], [8.726, 3.491, 21.804], [10.441, 1.684, 19.28], [2.362, 1.742, 21.529], [10.138, 5.238, 21.326], [1.394, 3.396, 15.761], [2.364, 8.744, 21.53], [4.888, 5.245, 21.341], [4.047, 10.455, 19.429], [10.093, 10.496, 23.277], [7.609, 1.739, 21.526], [7.152, 7.011, 16.219], [0.049, 8.817, 19.254], [7.018, 1.706, 10.176], [7.521, 1.24, 13.682], [5.039, 5.082, 9.635], [4.015, 8.399, 15.43], [7.235, 3.267, 13.912], [2.738, 5.247, 14.877], [8.293, 10.141, 14.216], [5.034, 9.59, 11.611], [6.219, 3.603, 19.363], [6.571, 1.515, 18.051], [1.087, 9.364, 14.622], [1.001, 5.366, 17.522], [2.318, 7.393, 15.689], [7.488, 9.985, 15.964], [8.698, 5.304, 17.879], [9.131, 1.816, 17.665], [10.236, 2.225, 15.899], [8.94, 3.441, 19.642]]}, "run_times": ["melt and quench of 2 cells with the learned potential PET-MAD, 64 runs (162 atoms): 2,088 to 6,656 s each on 4 vCPUs (AMD EPYC, Intel Xeon).", "r²SCAN relaxation, 127 runs (162 atoms): 109 to 982 s each on 16 vCPUs (AMD EPYC, Intel Xeon).", "HSE06 single point, 4 runs (162 atoms): 477 to 1,001 s each on 16 vCPUs (AMD EPYC, Intel Xeon)."]}